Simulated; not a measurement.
{"formula": "La2Zr2O7", "space_group": "Cmc2_1", "property": "surface energy and band edges", "of": {"face": "(0 2 1)", "terminations": ["2 O, with Zr at 0.20 Å beneath it as cut", "O, with LaZrO at 0.47 Å, O at 0.95 Å and O at 1.72 Å beneath it as cut"]}, "method": {"name": "r²SCAN on a slab", "program": "dft"}, "notes": ["Those differ slightly, which adds to the error of any difference between the runs, and can by itself fail a check.", "The cut breaks 9.8 La–O (2.52 to 3.28 Å) and 4.9 Zr–O (2.02 to 2.21 Å) bonds per nm², for the two new faces together.", "The slab's two sides differ, so its energy and stress are their means, and any pair of numbers is in the order of the terminations.", "The slab is bare and stoichiometric. A learned potential (PET-OMat) chose its cut.", "The remaining notes are on the crystal's structure and ground state.", "The gap in r²SCAN is typically 20 to 30% too narrow, by our tests."], "caution": "Some of these results are doubtful; see the notes after them.", "values": {"mean_surface_energy_J_per_m2": null, "ionisation_energy_eV": null, "electron_affinity_eV": null}, "structure": {"cell": {"a": 4.087, "b": 27.558, "c": 5.79}, "sites": [["La", "4a", 0, 0.0566, 0], ["La", "4a", 0, 0.2161, 0.4416], ["Zr", "4a", 0, 0.3423, 0.4534], ["Zr", "4a", 0, 0.4461, 0.9679], ["O", "4a", 0, 0.0415, 0.4389], ["O", "4a", 0, 0.1483, 0.9399], ["O", "4a", 0, 0.2849, 0.6849], ["O", "4a", 0, 0.2898, 0.195], ["O", "4a", 0, 0.3901, 0.7405], ["O", "4a", 0, 0.4114, 0.2746], ["O", "4a", 0, 0.4861, 0.6374]], "relaxed_in": "r²SCAN", "starting_structure": "a guess, made by putting other elements into another crystal's structure, and relaxing or resizing it with learned potentials", "slab": {"atoms": 66, "thickness_A": 16.0, "surface_cell": {"a": 4.09, "b": 15.09, "gamma": 97.8}}}, "ground_state": {"method": "r²SCAN", "program": "dft", "energy_above_hull_meV_per_atom": 70, "magnetic_order": "none"}, "notes_on_the_results": {"notes": ["As cut, the slab has an electric field inside, from a polar cut or from charge that passes between its sides, and it wasn't relaxed. Another termination of this face needn't have one. Such a field tilts a slab's levels, and makes its energy depend on its thickness. So its figures are unreliable, and none is given as a value.", "The remaining notes are on the crystal's structure and ground state.", "The crystal lies 70 meV per atom above another structure of this formula, a measured one (COD 2002248) in space group Fd-3m."], "on_the_method": {"known_error": "None applies, since it gives no value."}}, "run_times": {"this_property": ["The learned potential PET-OMat, first guess at the structure, which DFT may not use (22 atoms): 10 s on 4 vCPUs (AMD EPYC).", "The learned potential PET-OMat, screening and relaxations of candidate slabs, 6 runs: from 12 s (at most 128 atoms) to 11 min (at most 128 atoms, 12 faces) on 16 vCPUs, summing to 22 min.", "r²SCAN relaxation in a fixed cell (22 atoms, 12 k-points, cell with vacuum, 9 steps): 44 s on 4 vCPUs (AMD EPYC).", "r²SCAN relaxation in a fixed cell, 3 runs (cell with vacuum): from 30 s (44 atoms, 12 k-points, 7 steps) to 5.5 min (198 atoms, 3 k-points, 9 steps) on 16 vCPUs (AMD EPYC), summing to 8.9 min.", "r²SCAN single point, 5 runs (22 atoms): from 18 s (9 k-points, cell with vacuum) to 42 s (60 k-points) on 4 vCPUs (AMD EPYC), summing to 2.5 min.", "r²SCAN single point, 5 runs: from 21 s (44 atoms, 20 k-points, cell with vacuum) to 11 min (110 atoms, 42 k-points, cell with vacuum) on 16 vCPUs (AMD EPYC), summing to 17 min.", "r²SCAN single point with band energies (44 atoms, 20 k-points, bands at 33 k-points, cell with vacuum): 52 s on 16 vCPUs (AMD EPYC).", "r²SCAN single point with band energies (22 atoms, 36 k-points, bands at 1 k-point): 15 s on 4 vCPUs (AMD EPYC).", "HSE06 single point (22 atoms, 36 k-points): 23 s on 16 vCPUs (AMD EPYC).", "HSE06 single point (22 atoms, 9 k-points, cell with vacuum): 2.1 min on 16 vCPUs (AMD EPYC).", "r²SCAN single point, 5 runs: from 37 s (132 atoms, 3 k-points, cell with vacuum) to 4.1 min (66 atoms, 56 k-points, cell with vacuum) on 16 vCPUs (AMD EPYC), summing to 9.8 min.", "r²SCAN single point (22 atoms, 50 k-points): 32 s on 4 vCPUs (AMD EPYC).", "r²SCAN single point with band energies (198 atoms, 4 k-points, bands at 13 k-points, cell with vacuum): 7.6 min on 16 vCPUs (AMD EPYC).", "HSE06 single point (132 atoms, 3 k-points, cell with vacuum): 6.5 min on 16 vCPUs (AMD EPYC).", "Together these used 20 vCPU-hours.", "These runs were for 4 cuts of its faces together."]}}